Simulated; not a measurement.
{"formula": "C14H16N8O4Pt", "space_group": "P-1", "property": "electric field gradients and quadrupole couplings", "method": {"name": "r²SCAN+rVV10", "program": "dft", "known_error": "In our tests on 74 crystals, 83 quadrupole couplings of various elements lay typically 10% from the measured ones, and within 25% four times in five, though small ones can be far off."}, "notes": ["The gradients are for atoms at rest. Vzz is the tensor's principal value of largest size. A coupling is the size of eQVzz/h, for the isotope's tabulated quadrupole moment Q (Stone, IAEA, INDC(NDS)-0833, 2021). A site's number counts its element's sites in the structure's order.", "Spin–orbit coupling is left out, which can move the gradients at and beside Pt. In our tests it moved some heavy elements' by next to nothing, and Bi's in Bi₂Se₃ by over half.", "Our tests had no ²H, and no ¹⁴N in a molecule. Where water or a CH₃, NH₃ or NH₄ group turns, a measured coupling is an average, and can be far smaller.", "The remaining notes are on the crystal's structure and ground state.", "r²SCAN makes azides too stable beside N₂. So an azide can seem stable though the real one would release energy by giving off N₂.", "In a crystal of molecules, the gap in r²SCAN+rVV10 was typically 35 to 45% narrower than by G₀W₀ in our tests."], "caution": "Some of these results are doubtful; see the notes after them.", "structure": {"cell": {"a": 6.967, "b": 7.983, "c": 8.517, "alpha": 91.41, "beta": 112.32, "gamma": 101.31}, "sites": [["Pt", "1a", 0, 0, 0], ["C", "2i", 0.0172, 0.7001, 0.1918], ["C", "2i", 0.0507, 0.4337, 0.7281], ["C", "2i", 0.2587, 0.4664, 0.7397], ["C", "2i", 0.3183, 0.2161, 0.3102], ["C", "2i", 0.3179, 0.2356, 0.912], ["C", "2i", 0.3948, 0.367, 0.8348], ["C", "2i", 0.475, 0.2191, 0.4907], ["O", "2i", 0.2419, 0.0587, 0.232], ["O", "2i", 0.2709, 0.346, 0.2477], ["N", "2i", 0.1144, 0.2025, 0.896], ["N", "2i", 0.1349, 0.8426, 0.6447], ["N", "2i", 0.1549, 0.8543, 0.7849], ["N", "2i", 0.1852, 0.8616, 0.9348], ["H", "2i", 0.0597, 0.4893, 0.3399], ["H", "2i", 0.1772, 0.7327, 0.1964], ["H", "2i", 0.3159, 0.5694, 0.6772], ["H", "2i", 0.3956, 0.1422, 0.5621], ["H", "2i", 0.4166, 0.1537, 0.9869], ["H", "2i", 0.3953, 0.8387, 0.5085], ["H", "2i", 0.4401, 0.6074, 0.149], ["H", "2i", 0.4633, 0.6488, 0.4492]], "relaxed_in": "r²SCAN+rVV10", "starting_structure": "a measured one from the Crystallography Open Database"}, "values": {"sites": {"Pt": {"Vzz_1e21_V_per_m2": null}, "C1": {"Vzz_1e21_V_per_m2": -3.14, "asymmetry": 0.82}, "C2": {"Vzz_1e21_V_per_m2": 3.27, "asymmetry": 0.17}, "C3": {"Vzz_1e21_V_per_m2": 3.98, "asymmetry": 0.03}, "C4": {"Vzz_1e21_V_per_m2": 3.71, "asymmetry": 0.77}, "C5": {"Vzz_1e21_V_per_m2": -3.04, "asymmetry": 0.73}, "C6": {"Vzz_1e21_V_per_m2": 3.14, "asymmetry": 0.11}, "C7": {"Vzz_1e21_V_per_m2": 1.04, "asymmetry": 0.32}, "O1": {"Vzz_1e21_V_per_m2": 13.0, "asymmetry": 0.22, "isotope": "17O", "quadrupole_coupling_size_MHz": 8.07, "highest_NQR_line_MHz": 2.4}, "O2": {"Vzz_1e21_V_per_m2": -15.0, "asymmetry": 0.1, "isotope": "17O", "quadrupole_coupling_size_MHz": 9.26, "highest_NQR_line_MHz": 2.77}, "N1": {"Vzz_1e21_V_per_m2": -1.98, "asymmetry": 0.45, "Vzz_axis": "at 59° to its shortest bond (to C)", "isotope": "14N", "quadrupole_coupling_size_MHz": 0.977, "highest_NQR_line_MHz": 0.843}, "N2": {"Vzz_1e21_V_per_m2": -3.88, "asymmetry": 0.99, "isotope": "14N", "quadrupole_coupling_size_MHz": 1.92, "highest_NQR_line_MHz": 1.91}, "N3": {"Vzz_1e21_V_per_m2": 1.09, "asymmetry": 0.88, "Vzz_axis": "at 73° to its shortest bond (to N)", "isotope": "14N", "quadrupole_coupling_size_MHz": 0.537, "highest_NQR_line_MHz": 0.521}, "N4": {"Vzz_1e21_V_per_m2": 7.03, "asymmetry": 0.81, "Vzz_axis": "at 18° to its shortest bond (to N)", "isotope": "14N", "quadrupole_coupling_size_MHz": 3.48, "highest_NQR_line_MHz": 3.31}, "H1": {"Vzz_1e21_V_per_m2": 2.82, "asymmetry": 0.06, "isotope": "2H", "quadrupole_coupling_size_MHz": 0.195, "highest_NQR_line_MHz": 0.149}, "H2": {"Vzz_1e21_V_per_m2": 2.85, "asymmetry": 0.09, "isotope": "2H", "quadrupole_coupling_size_MHz": 0.197, "highest_NQR_line_MHz": 0.152}, "H3": {"Vzz_1e21_V_per_m2": 2.87, "asymmetry": 0.02, "isotope": "2H", "quadrupole_coupling_size_MHz": 0.198, "highest_NQR_line_MHz": 0.15}, "H4": {"Vzz_1e21_V_per_m2": 2.77, "asymmetry": 0.03, "isotope": "2H", "quadrupole_coupling_size_MHz": 0.192, "highest_NQR_line_MHz": 0.145}, "H5": {"Vzz_1e21_V_per_m2": 2.79, "asymmetry": 0.07, "isotope": "2H", "quadrupole_coupling_size_MHz": 0.193, "highest_NQR_line_MHz": 0.148}, "H6": {"Vzz_1e21_V_per_m2": 2.76, "asymmetry": 0.03, "isotope": "2H", "quadrupole_coupling_size_MHz": 0.191, "highest_NQR_line_MHz": 0.145}, "H7": {"Vzz_1e21_V_per_m2": 2.86, "asymmetry": 0.03, "isotope": "2H", "quadrupole_coupling_size_MHz": 0.198, "highest_NQR_line_MHz": 0.15}, "H8": {"Vzz_1e21_V_per_m2": 2.75, "asymmetry": 0.03, "isotope": "2H", "quadrupole_coupling_size_MHz": 0.19, "highest_NQR_line_MHz": 0.144}}}, "ground_state": {"method": "r²SCAN+rVV10", "program": "dft", "energy_above_hull_meV_per_atom": 305, "magnetic_order": "none"}, "notes_on_the_results": {"notes": ["In 10²¹ V/m², Vzz comes out as +10.7 (asymmetry 0.65) at Pt. That isn't given as a value, since it's what is left of large parts that cancel, on which our codes have disagreed.", "By Löwdin's projections, N1's p orbital along the axis of Vzz holds 1.40 electrons, and the two across it 1.24 each on average; N2's p orbital along the axis of Vzz holds 1.30 electrons, and the two across it 1.16 each on average; N4's p orbital along the axis of Vzz holds 1.11 electrons, and the two across it 1.39 each on average. These counts move charge from anions to cations, so they compare only between sites with like neighbours, and to about 0.03 electron. In our tests such counts followed large changes of a gradient, but not always those of about 10%.", "Where the asymmetry is near 1, Vzz's sign and axis say little."]}, "run_times": {"this_property": ["r²SCAN+rVV10 single point with electric field gradients (43 atoms, 96 k-points): 19 s on 16 vCPUs (AMD EPYC).", "r²SCAN+rVV10 single point (43 atoms, 96 k-points): 25 s on 16 vCPUs (AMD EPYC).", "Together these used 12 vCPU-minutes."]}}